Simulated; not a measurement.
{"material": "amorphous As₄₈Ge₂₁Se₃₁", "family": "selector and phase-change alloys", "design": {"base": "As", "second": "Se", "second_percent": 31, "third": "Ge", "third_percent": 21, "fourth": null, "fourth_percent": 0}, "nominal_atomic_percent": {"As": 48.0, "Ge": 21.0, "Se": 31.0}, "method": "A learned potential (a NEP) cooled 6 melts of about 100 atoms (starting temperature 1200 K) at 0.7 K/ps, under 0.3 GPa, and another, PET-MAD, annealed them. r²SCAN+rVV10 then relaxed each glass's atoms and volume at 0 K. The melts were cooled under a load, which was chosen to bring six trial glasses near their measured densities. So fast a quench leaves more disorder than a real glass has, and the composition may really crystallise or unmix. The cells were relaxed in r²SCAN+rVV10 at one k-point, without spin, first by VASP and then more tightly by our DFT code, which moved a cell's atoms by up to 0.25 Å. The density, the neighbours, the spectrum and HSE06's levels are our DFT code's, of the cells as it left them. The moduli, the formation energy and any dielectric constant are VASP's, of the cells as VASP had left them. A cell counts as relaxed if no force is over 0.15 eV/Å. A learned potential proposes how the ions follow a strain or a field, and directions in which it slides are pinned. That can leave one cell's modulus a fifth too high. The moduli are Voigt's averages, an upper bound. Neighbours are counted within 0.4 Å of the sum of their covalent radii but not across four-membered rings, and their means are over the atoms. The mean bond length averages each kind of bond's median. The formation energy is from the elements' crystals and molecules, whose runs had their own cutoff and k-meshes, with no correction. The electrons' responses are plain r²SCAN's. The spectrum is our DFT code's, of independent electrons on a 2×2×2 mesh, with the empty bands raised by HSE06's shift. Tauc's line is fitted where α is 100,000 to 400,000 per cm. The index is at 1550 nm, from that spectrum alone. The index leaves out the defects' absorption, below the Tauc gap or under 0.25 eV in r²SCAN. From that cut up to the foot of the range of Tauc's fit, or to 0.2 eV above the cut if that is higher, ε₂ is capped by a curve of Tauc's form, (1 − cut/E)², which is scaled to meet the spectrum there, so that ε₂ falls to zero with no step. That shape is a choice. The index's standard error holds the cut and the cap still. A nearly gapless cell's index can be a fifth from the others'. In plain r²SCAN the mean gap of the cells is 0.54 eV at Γ, but 0.41 eV on the spectrum's mesh, so a gap at Γ can overstate a cell's band gap.", "check_against_measurements": {"summary": "Against measurements on chalcogenide films and glasses, this method's mean error, and its root-mean-square error in a change, were: density 3% low and 4% (32 cases, and 1 with no value); Young's modulus 14% low and 20% (32 cases); index 7% high and 11% (18 cases); dielectric constant κ 4% high and 24% (8 cases, and 2 with no value); Tauc gap 22% low and 29% (27 cases). Over amorphous materials of all sorts, they were 1% high and 2% for 50 bond lengths, and 1% high and 13% for 53 coordination numbers. Between like materials the Tauc gap did no better than predicting no change. There were too few cases to judge dielectric constant κ. No formation energy or thermal conductivity was compared. The check didn't have the cap on the spectrum, or our DFT code's relaxation, spectra and levels, so the errors with those are untested.", "properties": {"density": {"bar": "met", "least_change_taken_as_resolved": "10%"}, "Young's modulus": {"bar": "missed, with an error in a change of 20%, against a bar of 13% and 44% for predicting no change", "least_change_taken_as_resolved": "22%"}, "refractive index": {"bar": "missed, with an error in a change of 11%, against a bar of 3.5% and 22% for predicting no change", "least_change_taken_as_resolved": "13%"}, "mean bond length": {"bar": "missed, with an error in a change of 2.7% among films, against a bar of 2% and 22% for predicting no change", "least_change_taken_as_resolved": "4%"}, "mean coordination number": {"bar": "missed, with an error in a change of 13% (15% among films), against a bar of 10% and 69% for predicting no change", "least_change_taken_as_resolved": "17%"}}, "failed": {"Tauc gap, between like materials": "an error in a change of 29%, against a bar of 9% and 24% for predicting no change"}}, "density_g_per_cm3": {"mean": 4.635, "standard_error": 0.034, "cells": 6}, "youngs_modulus_gpa": null, "refractive_index": {"mean": 3.231, "standard_error": 0.04, "cells": 6}, "static_dielectric_constant": {"mean": 12.434, "standard_error": 1.434, "cells": 2}, "tauc_gap_ev": {"mean": 1.133, "standard_error": 0.065, "cells": 6}, "mean_coordination": {"mean": 2.887, "standard_error": 0.004, "cells": 6}, "mean_bond_length_angstrom": {"mean": 2.446, "standard_error": 0.001, "cells": 6}, "formation_energy_ev_per_atom": {"mean": -0.018, "standard_error": 0.002, "cells": 6}, "reuss_lower_bound_on_youngs_modulus_gpa": null, "neighbours": {"As": {"As": {"number": 1.917, "median_distance_angstrom": 2.491}, "Ge": {"number": 0.691, "median_distance_angstrom": 2.474}, "Se": {"number": 0.403, "median_distance_angstrom": 2.411}}, "Ge": {"As": {"number": 1.579, "median_distance_angstrom": 2.474}, "Ge": {"number": 0.206, "median_distance_angstrom": 2.505}, "Se": {"number": 2.079, "median_distance_angstrom": 2.391}}, "Se": {"As": {"number": 0.624, "median_distance_angstrom": 2.411}, "Ge": {"number": 1.409, "median_distance_angstrom": 2.391}}}, "spectrum": {"note": "Near and below the gap it includes the defect states that so fast a quench leaves. There one cell's transition can dominate, and so coarse a mesh can exaggerate it. Points that those lowest transitions dominate are left out.", "photon_energy_ev": [0.1, 1.1, 1.6, 2.1, 2.6, 3.1, 3.6, 4.1], "epsilon_2": [0.0, 1.315, 3.206, 5.301, 7.815, 9.709, 10.994, 11.845]}, "each_cells_hse06_gap_between_levels_at_gamma_ev": [0.424, 1.05, 0.817, 1.069, 0.718, 0.756], "hse06_shift_of_the_spectrum_ev": 0.377, "each_cells_refractive_index": [3.319, 3.317, 3.15, 3.069, 3.245, 3.278], "notes_on_the_results": {"why_null": "Values of youngs_modulus_gpa and reuss_lower_bound_on_youngs_modulus_gpa that aren't known to be sound are left out.", "remarks": ["Cell 1 gave no response to a field. As VASP had left it, its gap in r²SCAN is under 0.25 eV, which is too narrow for a finite field.", "Cell 3 gave no response to a field. The electrons didn't reach self-consistency.", "HSE06's highest filled and lowest empty levels at Γ may be a defect's.", "HSE06's shift is how much further apart it puts the six levels on each side of the gap, on average, than r²SCAN does.", "Tauc's line is fitted to the cells' mean r²SCAN spectrum of independent electrons, raised by HSE06's shift, where α is 100,000 to 400,000 cm⁻¹.", "The cells that have a spectrum have a mean density of 4.635 g/cm³.", "The index depends on the place and the shape of its cut. With a linear ramp from 0.2 eV below the cut to 0.2 eV above it, in place of the cap, it would be 3.308."]}, "run_times": ["melt and quench on a learned NEP in LAMMPS, and an anneal on PET-MAD-S 1.6, 6 runs (100 atoms): 746 to 902 s each on 4 vCPUs (Intel Xeon).", "r²SCAN+rVV10 relaxation in our DFT code, 6 runs (100 atoms): 62 to 157 s each on 8 vCPUs (AMD EPYC, Intel Xeon).", "r²SCAN optical spectrum and HSE06 levels in our DFT code, 6 runs (100 atoms): 112 to 302 s each on 16 vCPUs (AMD EPYC, Intel Xeon)."]}